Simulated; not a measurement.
{"formula": "Er2GeCl2", "space_group": "P-3m1", "property": "refractive index and optical absorption", "method": {"name": "r²SCAN+rVV10 by independent particles, moved to HSE06's gap, without excitons, local fields, phonons or spin–orbit coupling", "program": "our DFT code", "known_error": "We have no test with 4f electrons held in the core, and in our tests on 54 other crystals with direct gaps over 1.2 eV, it missed the refractive index measured below the gap by 3% on average."}, "notes": ["Local fields would lower the index and the absorption most for light polarised perpendicular to its layers. In our tests on four layered semiconductors, that index less the one within the layers was 0.2 to 0.6 too high, so a large birefringence may be half the real one, and a small one many times too small or of the wrong sign. The 4f electrons of Er are held in the core, so every transition from or to them is missing, and the real crystal can absorb light below these onsets.", "The onsets share the error of HSE06's gap. In our tests on six semiconductors with 4f electrons in the core, HSE06's gap was narrower than the measured one, mostly an edge of absorption, by 0.35 eV on average and by up to 0.6.", "The remaining notes are on the crystal's structure and ground state.", "Er is calculated as trivalent, with its 4f electrons held in the core, so their moment and levels are left out. Its PAW file is pslibrary's, regenerated with an added f projector that was set by agreement with VASP."], "caution": "The crystal's structure or ground state is in some doubt; see the notes after the results.", "structure": {"cell": {"a": 4.009, "c": 9.096}, "sites": [["Er", "2d", "1/3", "2/3", 0.174], ["Ge", "1a", 0, 0, 0], ["Cl", "2d", "1/3", "2/3", 0.6567]], "relaxed_in": "r²SCAN+rVV10", "starting_structure": "a calculated one from the Alexandria database"}, "values": {"refractive_index_at_long_wavelengths": 3.42, "electronic_permittivity": 11.7, "refractive_index_at_589_nm": 2.47, "refractive_index_at_589_nm_by_polarisation": {"across c": 2.39, "along c": 3.13}, "birefringence_at_long_wavelengths": 1.118, "birefringence_at_589_nm": 0.741, "abbe_number": null, "onset_of_direct_absorption_at_1_per_μm_eV": 0.94, "onset_above_band_gap_eV": 0.57, "onset_of_direct_absorption_at_10_per_μm_eV": 1.0, "direct_absorption_at_589_nm_per_μm": 37, "efficiency_of_an_ideal_solar_cell_0.5_μm_thick_by_direct_absorption_percent": 5.8}, "ground_state": {"method": "r²SCAN+rVV10", "program": "our DFT code", "energy_above_hull_meV_per_atom": 0, "magnetic_order_without_4f_moments": "none"}, "notes_on_the_results": {"notes": ["Every transition is moved up by 0.26 eV, which makes the least direct gap 0.94 eV, as in HSE06. The band gap in HSE06 is 0.36 eV, and without phonons nothing is absorbed between the two.", "The transition across r²SCAN+rVV10's least direct gap, at M, is allowed: its Kane energy 2|p|²/m is 1.78 eV, as a mean over polarisations (2.7 across c and 0.00 along c).", "Some polarisation reaches 1 per μm at 0.94 eV, and at 1.73 eV all of them do, a spread of 0.79 eV. By axis, it is first reached at 0.94 eV across c and 1.73 eV along c.", "Up to 8 eV, the mean ε₂, smoothed by 0.1 eV, has peaks of 15 at 1.2 eV and 6.8 at 5.6 eV.", "Light of 589 nm lies above the direct gap, so the index there is the real part of a complex one, which we haven't tested and which can change fast with the wavelength. The mean index doesn't rise from 656 nm to 486, where it is 2.60 and 1.92, so it has no Abbe number.", "Sunlight (AM1.5G) offers 67.4 mA/cm² above the band gap of 0.36 eV, of which a film 500 nm thick on a mirror, with no reflection at its front, absorbs 51.6 by direct transitions. With only the radiative loss of a perfect absorber with that gap, a film's efficiency would be 5.8%.", "The remaining notes are on the crystal's structure and ground state.", "In r²SCAN+rVV10, a gap as narrow as this crystal's is often half the real one, or less."]}, "run_times": {"this_property": ["Our DFT code, HSE06 single point with band energies, 2 runs (5 atoms, 144 k-points): 47 s (bands at 2 k-points) and 2.0 min (bands at 6 k-points) on 16 vCPUs (Intel Xeon).", "Our DFT code, r²SCAN+rVV10 single point with independent-particle optics (5 atoms, 243 k-points, 59 bands, k·p interpolation between the k-points): 47 s on 4 vCPUs (Intel Xeon).", "Our DFT code, r²SCAN+rVV10 single point with independent-particle optics (5 atoms, 243 k-points, 1 k-point for the optics, 19 empty bands): 25 s on 4 vCPUs (Intel Xeon).", "Together these used 49 vCPU-minutes."]}}